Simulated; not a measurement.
{"formula": "Rh2Ge3Se3", "space_group": "R-3", "property": "point defect", "of": {"defect": "P on Se's site", "site": ["Se", "18f", 0.0242, 0.1866, 0.3338]}, "method": {"name": "r²SCAN supercell at one k-point, searched from several starting structures in PBEsol, corrected for its size, and set against HSE06's band edges", "program": "VASP 6.6.1, with our DFT code for the band edges and the permittivity, and pydefect 0.10.1 for the correction", "known_error": "Twenty-four acceptors' levels were 0.26 eV from measured ones on average, and mostly too deep; formation energies were 0.5 eV off for Schottky and Frenkel pairs, nearly all in halides, and a like calculation of neutral oxygen vacancies was 0.8 eV off."}, "notes": ["This method can miss carriers that trap themselves on low-spin Co in its oxides, so it may miss one on Rh here, and a shallow level may in truth be deep.", "Only the nearest neighbours are listed, so longer bonds may be left out."], "structure": {"cell": {"a": 12.125, "c": 14.93}, "sites": [["Rh", "6c", 0, 0, 0.2469], ["Rh", "18f", 0.0011, 0.4973, 0.2491], ["Ge", "18f", 0.0106, 0.174, 0.8391], ["Ge", "18f", 0.0587, 0.6036, 0.106], ["Se", "18f", 0.0242, 0.1866, 0.3338], ["Se", "18f", 0.0509, 0.597, 0.5966]], "relaxed_in": "r²SCAN", "starting_structure": "a calculated one from the Materials Project"}, "values": {"host_band_gap_eV": 0.97, "stable_charges": [0, -1], "transition_levels": [{"charges": "0/-1", "above_valence_band_eV": 0.01, "below_conduction_band_eV": 0.96, "kind": "shallow acceptor"}], "formation_energy_with_fermi_level_at_valence_band_top_eV": {"0": 0.4, "-1": 0.4}, "formation_energy_with_fermi_level_in_mid_gap_eV": -0.08, "growth_for_these_energies": {"favours_the_defect": "most", "chemical_potentials_from_elements_at_0_K_eV": {"P": -0.53, "Se": -0.69}, "in_equilibrium_with": ["elemental Ge", "solid RhP₂ from the Materials Project", "solid Rh₄Ge₃P from our own calculations"]}}, "ground_state": {"method": "r²SCAN", "program": "our DFT code", "energy_above_hull_meV_per_atom": 0, "magnetic_order": "none"}, "notes_on_the_results": {"notes": ["Charges from +1 to −1 were calculated, in a supercell of 64 atoms whose images lie 12.1 Å apart. There, at one mean-value k-point, away from Γ, VASP relaxed nine defect structures with PBEsol, and then, with r²SCAN, the best at each charge that the defect held. A relaxation stops, often at its first step in the second functional, once it is predicted to gain under 4 meV more in the first or 8 meV in the second, and that gain is counted. One that runs out of steps may have up to 50 meV left. The size correction (after Kumagai and Oba) uses a static permittivity of 22. Of two sites it is on the one that is lowest at a charge of −1, by 0.01 eV in PBEsol. Its other charges were started only there, and on another site its levels may differ.", "Aligned by the mean electrostatic potential, HSE06's valence-band top lies 0.12 eV below r²SCAN's, and its conduction-band bottom 0.21 eV above r²SCAN's, whose gap is 0.65 eV with the supercell's settings. Unless it is said below, a deep level stays put while those edges move, so its depth changes by that edge's shift.", "The level (0/−1) is shallow: no deeper state of its hole was found by a search that began in PBEsol, and a hydrogen-like model with a calculated band mass of 0.22 free-electron masses binds it by under 0.01 eV.", "At a charge of −1, it has 2 Rh at 2.40 to 2.46 Å and 2 Ge at 2.42 to 2.53 Å, where Se had 2 Rh at 2.50 to 2.55 Å and 2 Ge at 2.52 to 2.68 Å.", "With the Fermi level less than 0.57 eV below the conduction-band bottom its energy is below zero, so it would form until it had pushed the Fermi level back.", "The remaining notes are on the crystal's structure and ground state.", "At its size, the gap in r²SCAN is typically 20 to 40% too narrow, by our tests, and can be under half the real one."]}, "run_times": {"this_property": ["Our DFT code, r²SCAN single point (32 atoms, 3×3×3 k-mesh): 26 s on 4 vCPUs (AMD EPYC).", "Our DFT code, HSE06 single point with band energies (32 atoms, 32 k-points, bands at 1 k-point): 5.1 min on 32 vCPUs (AMD EPYC).", "Our DFT code, HSE06 single point (32 atoms, 32 k-points): 3.8 min on 32 vCPUs (AMD EPYC).", "Our DFT code, r²SCAN single point with band energies (32 atoms, 32 k-points, bands at 4 k-points): 14 s on 16 vCPUs (AMD EPYC).", "Our DFT code, r²SCAN DFPT Γ-point phonons, permittivity and Born charges with their ground state (32 atoms, 54 k-points, further k-points of its own for the field's response): 10 min on 16 vCPUs (AMD EPYC).", "pydefect, finite-size charge corrections, 8 runs: 2 to 3 s each on 4 vCPUs (AMD EPYC), summing to 17 s.", "Its runs, timed or not, include those on the perfect crystal, and any on an element, but not those behind its hull of competing phases."]}}